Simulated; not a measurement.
{"property": "hyperfine couplings of a paramagnetic defect, as ESR and ENDOR would see them", "host": "monoclinic HfO₂", "formula": "HfO2", "defect": "Sc on a site of Hf next to a vacancy of O", "symbol": "Sc_Hf–v_O", "charge": 0, "spin_S": "1/2", "lies_on": "site 2 of O's 2 kinds (3 Hf at a mean 2.08 Å in the crystal)", "method": "Every coupling is calculated by DFT, and not measured, in the plane-wave PAW program VASP 6.6.1 (a patched build), with the tensors as in Szász, Hornos, Marsman and Gali (Phys. Rev. B 88, 075202). Each is under its method's name: the screened hybrid HSE06; DD-PBE0, an unscreened hybrid with a share of 1/ε∞ = 0.22 of exact exchange (with ε∞ from r²SCAN in our DFT code); the meta-GGA r²SCAN; or the GGA PBEsol. With less exact exchange a trapped carrier tends to spread further. The cell has 144 sites, on r²SCAN's lattice from our DFT code, with the Γ point alone, a cutoff of 400 eV and the PAW files Hf_sv, O and Sc_sv. The starting structure and the spin came from an earlier search over sites, shapes and spins, in r²SCAN and HSE06 in our DFT code. HSE06 relaxed it at that spin, aiming at forces under 0.05 eV/Å. Each method was then made self-consistent at that one structure and spin, from HSE06's orbitals. The contact term includes VASP's perturbative term for the core's polarisation at O and Sc, which VASP finds with a GGA's potential in every method. It leaves out the frozen core's polarisation at Hf. No quadrupole coupling is given for Hf, as the field gradient there depends too much on the PAW file or on spin–orbit coupling. The calculation is scalar-relativistic, with no spin–orbit coupling, and so has no g shift and no orbital term. It has no vibrations either. Nuclear spins, moments and abundances are from EasySpin's table, after Stone (IAEA INDC(NDS)-0658 and 0650).", "lab_check": "Couplings of a host's own d metal, or of a guest like it, with spin in its d shell are hardly checked, and may be as poor as those of other transition metals. For transition-metal guests' own nuclei, the method missed its check against 28 measured couplings: HSE06's median error in a coupling's size was 39%, with 8 within 30%. DD-PBE0's was 39%, r²SCAN's 51% and PBEsol's 48%. Even the 16 d³ and d⁵ ions of V to Fe, which have little orbital moment, were all too small in size in HSE06, by 30 to 57%. The 5 d⁷ and d⁸ ions of Co, Ni and Cu, whose orbital term is left out, were all too large, by 15 to 216%. For nuclei other than transition-metal guests' own, the method passed its check against 73 measured couplings of 45 centres: HSE06's median error in a coupling's size was 7%, with 65 within 30%. DD-PBE0's was 7%, r²SCAN's 10% and PBEsol's 19%. HSE06's median error in 16 measured quadrupole couplings' sizes was 8%, and 58 of 71 centres had the point group of their source's model. Signs weren't checked, and many of the measured values were read from abstracts or from others' tables. Another 8 measured centres have no finished calculation.", "known_error": "In tests in HSE06 on a few centres, the largest coupling of the atom with the most spin changed by up to 7% in a cell twice as large (5 centres, in SiC, AlN, Si₃N₄ and HfO₂), by up to 3% with a higher cutoff and finer grids (9 centres), and by under 1% when relaxed further (10). In the first two of those tests, weaker couplings changed by up to 11% and 6%. All of those were at the Γ point. For five more centres in smaller cells of InGaZnO₄, In₂O₃ and ZnO, three of them at a mean-value point, the higher cutoff and finer grids changed none by over 4%. In narrower gaps the spin reaches further, and the errors are larger: for Se⁺ in Si, in PBEsol, 512 sites on a mesh changed the nearest Si's coupling by about 20%, and a weaker one by over a factor of two. Each PAW file was tested on a few small radicals or free ions, against all-electron X2C in PySCF in the same functional, with the coupling's operator by our own code. Each isotope below has VASP's error in a for the worst test with s-like spin, and for the worst with pure p or d spin, whose a comes from polarisation alone, where there was such a test. Those errors are percentages of the all-electron HSE06 value, and a positive one lies on the side away from zero. With p or d spin, much of r²SCAN's and PBEsol's difference from HSE06 in a is this error in the core's treatment, so b and the atoms' spins compare the functionals more fairly. The field gradients weren't tested in that way. Quadrupole couplings of B, Zn, Ga, Ge and In may be somewhat off. Searching 61 defects again, with three times the random moves, found a lower state at 7 of their 183 stable charges (4%).", "definitions": "Couplings are for H = S·A·I, with the state's whole spin S, and include the sign of the isotope's magnetic moment. The isotropic part a is the contact term. The axial part b is half of the dipolar principal value of largest size, so an axial tensor has a + 2b along its axis and a − b across it. At g = 2, 28.0 MHz splits a line by 1 mT. Vzz is the electric field gradient's principal value of largest size, and η is |Vxx − Vyy|/|Vzz|. In the methods other than HSE06, b and Vzz are from the principal values whose axes lie nearest to HSE06's. An atom's spin is the net spin, in electrons, of all the space that is nearer to it than to any other atom, so a vacancy's is shared among its neighbours. The parts by angular momentum are those within its PAW sphere, which misses much of a diffuse orbital and can take in some of a neighbour's. Places are in Å from the defect's middle. They and the axes are in the Cartesian frame of the primitive cell below. A small v is a vacancy.", "notes": ["Spin lies in the d shell of Hf. Except in high-spin d⁵ and octahedral d³, the missing orbital term can change its couplings by up to a factor of three, or even their sign."], "structure_in_HSE06": {"in_words": "One Sc lies on a 7-fold site of Hf, with 6 O at 2.05 to 2.23 Å. A 3-fold site of O is empty, 2.15 Å from the Sc.", "atoms_as_element_x_y_z_spin": ["Sc 0.61 -0.80 -0.38 0.15", "O -1.20 -1.75 -0.57 0.02", "O -0.24 0.04 -2.13 0.04", "Hf -2.42 1.92 0.10 0.29", "O 1.25 -2.23 1.10 0.00", "O 1.67 -2.28 -1.54 0.00", "O 2.17 0.41 -1.34 0.00", "Hf 0.15 1.48 2.33 0.21", "O 1.56 0.35 1.28 0.05", "O -1.58 2.51 1.95 0.05", "O -1.04 -0.05 2.96 0.03", "O -1.13 3.31 -0.63 0.03", "O 1.19 3.00 1.08 0.02", "O -3.00 0.43 -1.28 0.01", "O -3.41 0.34 1.31 0.02"]}, "spin_on_all_atoms_by_element": {"HSE06": {"Hf": 0.52, "O": 0.32, "Sc": 0.15}, "DD-PBE0": {"Hf": 0.52, "O": 0.33, "Sc": 0.15}, "r²SCAN": {"Hf": 0.52, "O": 0.32, "Sc": 0.16}, "PBEsol": {"Hf": 0.51, "O": 0.33, "Sc": 0.16}}, "isotopes": {"⁴⁵Sc": {"I": "7/2", "γ/2π_MHz/T": 10.359, "Q_barn": -0.22, "natural_abundance_percent": 100.0, "tests_on_radicals": {"with pure d spin": {"all_electron_a_in_HSE06_MHz": -230, "VASP's_error_percent": {"HSE06": 3, "r²SCAN": -24, "PBEsol": 4}}, "with s-like spin": {"all_electron_a_in_HSE06_MHz": 1569, "VASP's_error_percent": {"HSE06": -4, "r²SCAN": 1, "PBEsol": -4}}, "VASP's_error_in_b_in_HSE06_percent": 13}}, "¹⁷⁷Hf": {"I": "7/2", "γ/2π_MHz/T": 1.728, "Q_barn": 3.37, "natural_abundance_percent": 18.6, "tests_on_radicals": {"with pure d spin": "none", "with s-like spin": {"all_electron_a_in_HSE06_MHz": 511, "VASP's_error_percent": {"HSE06": 10, "r²SCAN": 10, "PBEsol": 12}}, "VASP's_error_in_b_in_HSE06_percent": -7}}, "¹⁷O": {"I": "5/2", "γ/2π_MHz/T": -5.774, "Q_barn": -0.0256, "natural_abundance_percent": 0.038, "tests_on_radicals": {"with s-like spin": {"all_electron_a_in_HSE06_MHz": -275, "VASP's_error_percent": {"HSE06": 3, "r²SCAN": 15, "PBEsol": 6}}, "with pure p spin": {"all_electron_a_in_HSE06_MHz": -58.8, "VASP's_error_percent": {"HSE06": 5, "r²SCAN": 69, "PBEsol": 19}}, "VASP's_error_in_b_in_HSE06_percent": 2}}}, "about_the_shells": "No symmetry was imposed on the runs. The approximate point group has those of the crystal's operations that keep the nearby atoms within 0.07 Å (0.2 Å in a flexible network, if its bonds match), and the main spins and their couplings within 15%, in HSE06 or on a mesh if one was run. Spins and tensors are averaged over it, since the supercell and its k-point often have less symmetry than the defect. Where they split like nuclei by more than that, the group found is too low. A shell is the nuclei of one element that lie about as far from the defect's middle and whose principal values match within about 5% of the largest, by symmetry or by chance. Its values are their mean, and its place, neighbours and axis are those of one of them. Only the defect's own atoms, those with the most spin and the most strongly coupled are given, and none that lies nearly as close to the defect's image in the next cell. The values are for one frozen structure, whose spin can be gathered on fewer atoms than ESR finds. A real centre that hops or tunnels between like distortions shows their average, and one on another of the host's sites may differ.", "approximate_point_group": "C1", "shells": [{"nucleus": "⁴⁵Sc", "count": 1, "role": "the defect's own", "place_Å": "0.61 -0.80 -0.38", "from_the_nearest_atom_with_the_most_spin_Å": 4.1, "neighbours": "6 O at 2.05 to 2.23 Å", "spin_on_each_atom": {"HSE06": 0.154, "DD-PBE0": 0.155, "r²SCAN": 0.156, "PBEsol": 0.162}, "spin_in_its_sphere_in_HSE06": {"s": 0.006, "p": 0.009, "d": 0.054}, "isotropic_a_MHz": {"HSE06": 51.2, "DD-PBE0": 51.8, "r²SCAN": 59.6, "PBEsol": 56.3}, "core's_part_of_a_in_HSE06_MHz": -9.63, "axial_b_MHz": {"HSE06": 8.81, "DD-PBE0": 8.92, "r²SCAN": 9.03, "PBEsol": 9.34}, "principal_values_in_HSE06_MHz": [68.8, 45.1, 39.7], "axis_of_b_in_HSE06": "-0.66 0.66 0.35", "quadrupole_coupling_eQVzz/h_MHz": {"HSE06": -29.0, "DD-PBE0": -28.9, "r²SCAN": -29.2, "PBEsol": -28.0}, "η_in_HSE06": 0.28}, {"nucleus": "¹⁷⁷Hf", "count": 1, "role": "the one with the most spin in HSE06", "place_Å": "-2.42 1.92 0.10", "neighbours": "6 O at 2.03 to 2.22 Å", "spin_on_each_atom": {"HSE06": 0.289, "DD-PBE0": 0.286, "r²SCAN": 0.287, "PBEsol": 0.272}, "spin_in_its_sphere_in_HSE06": {"s": 0.005, "p": 0.008, "d": 0.116}, "isotropic_a_MHz": {"HSE06": 175, "DD-PBE0": 175, "r²SCAN": 179, "PBEsol": 179}, "axial_b_MHz": {"HSE06": 13.5, "DD-PBE0": 13.6, "r²SCAN": 12.8, "PBEsol": 13.4}, "principal_values_in_HSE06_MHz": [202, 164, 159], "axis_of_b_in_HSE06": "0.78 -0.63 0.01"}, {"nucleus": "¹⁷⁷Hf", "count": 1, "place_Å": "0.15 1.48 2.33", "from_the_nearest_atom_with_the_most_spin_Å": 3.43, "neighbours": "6 O at 2.04 to 2.22 Å", "spin_on_each_atom": {"HSE06": 0.21, "DD-PBE0": 0.208, "r²SCAN": 0.207, "PBEsol": 0.202}, "spin_in_its_sphere_in_HSE06": {"s": 0.003, "p": 0.006, "d": 0.094}, "isotropic_a_MHz": {"HSE06": 83.4, "DD-PBE0": 83.4, "r²SCAN": 83.3, "PBEsol": 88.9}, "axial_b_MHz": {"HSE06": 9.77, "DD-PBE0": 9.87, "r²SCAN": 9.21, "PBEsol": 9.9}, "principal_values_in_HSE06_MHz": [103, 75.7, 71.4], "axis_of_b_in_HSE06": "0.37 0.35 0.86"}, {"nucleus": "¹⁷O", "count": 1, "place_Å": "1.56 0.35 1.28", "from_the_nearest_atom_with_the_most_spin_Å": 4.43, "neighbours": "3 Hf at 2.10 to 2.26 Å and 1 Sc at 2.23 Å", "spin_on_each_atom": {"HSE06": 0.055, "DD-PBE0": 0.055, "r²SCAN": 0.054, "PBEsol": 0.053}, "spin_in_its_sphere_in_HSE06": {"s": 0.001, "p": 0.014}, "isotropic_a_MHz": {"HSE06": -11.4, "DD-PBE0": -11.3, "r²SCAN": -13.8, "PBEsol": -9.22}, "core's_part_of_a_in_HSE06_MHz": 2.4, "axial_b_MHz": {"HSE06": -3.8, "DD-PBE0": -3.82, "r²SCAN": -4.05, "PBEsol": -3.35}, "principal_values_in_HSE06_MHz": [-19.0, -7.72, -7.52], "axis_of_b_in_HSE06": "0.74 -0.14 0.66", "quadrupole_coupling_eQVzz/h_MHz": {"HSE06": 1.09, "DD-PBE0": 1.08, "r²SCAN": 1.08, "PBEsol": 0.98}, "η_in_HSE06": 0.45}, {"nucleus": "¹⁷⁷Hf", "count": 1, "place_Å": "-2.76 4.04 2.72", "from_the_nearest_atom_with_the_most_spin_Å": 3.38, "neighbours": "7 O at 2.05 to 2.25 Å", "spin_on_each_atom": {"HSE06": 0.005, "DD-PBE0": 0.005, "r²SCAN": 0.006, "PBEsol": 0.007}, "spin_in_its_sphere_in_HSE06": {"d": 0.005}, "isotropic_a_MHz": {"HSE06": 16.2, "DD-PBE0": 16.3, "r²SCAN": 16.0, "PBEsol": 17.3}, "axial_b_MHz": {"HSE06": 0.42, "DD-PBE0": 0.43, "r²SCAN": 0.41, "PBEsol": 0.41}, "principal_values_in_HSE06_MHz": [17.0, 16.1, 15.5], "axis_of_b_in_HSE06": "-0.24 0.91 0.35"}, {"nucleus": "¹⁷O", "count": 1, "place_Å": "-0.24 0.04 -2.13", "from_the_nearest_atom_with_the_most_spin_Å": 3.65, "neighbours": "2 Hf at 2.02 to 2.04 Å and 1 Sc at 2.12 Å", "spin_on_each_atom": {"HSE06": 0.035, "DD-PBE0": 0.035, "r²SCAN": 0.035, "PBEsol": 0.034}, "spin_in_its_sphere_in_HSE06": {"s": 0.001, "p": 0.01}, "isotropic_a_MHz": {"HSE06": -9.09, "DD-PBE0": -9.04, "r²SCAN": -10.4, "PBEsol": -7.96}, "core's_part_of_a_in_HSE06_MHz": 1.69, "axial_b_MHz": {"HSE06": -2.4, "DD-PBE0": -2.41, "r²SCAN": -2.76, "PBEsol": -2.1}, "principal_values_in_HSE06_MHz": [-13.9, -6.75, -6.65], "axis_of_b_in_HSE06": "-0.34 0.61 0.72", "quadrupole_coupling_eQVzz/h_MHz": {"HSE06": 0.84, "DD-PBE0": 0.83, "r²SCAN": 0.86, "PBEsol": 0.77}, "η_in_HSE06": 0.48}, {"nucleus": "¹⁷O", "count": 1, "place_Å": "-1.58 2.51 1.95", "from_the_nearest_atom_with_the_most_spin_Å": 2.11, "neighbours": "3 Hf at 2.05 to 2.11 Å", "spin_on_each_atom": {"HSE06": 0.049, "DD-PBE0": 0.049, "r²SCAN": 0.048, "PBEsol": 0.047}, "spin_in_its_sphere_in_HSE06": {"s": 0.001, "p": 0.007}, "isotropic_a_MHz": {"HSE06": -5.22, "DD-PBE0": -5.23, "r²SCAN": -8.14, "PBEsol": -4.12}, "core's_part_of_a_in_HSE06_MHz": 1.33, "axial_b_MHz": {"HSE06": -3.14, "DD-PBE0": -3.15, "r²SCAN": -3.37, "PBEsol": -2.72}, "principal_values_in_HSE06_MHz": [-11.5, -2.31, -1.84], "axis_of_b_in_HSE06": "-0.39 0.67 0.63", "quadrupole_coupling_eQVzz/h_MHz": {"HSE06": -1.36, "DD-PBE0": -1.34, "r²SCAN": -1.27, "PBEsol": -1.22}, "η_in_HSE06": 0.97}, {"nucleus": "¹⁷O", "count": 1, "place_Å": "-1.04 -0.05 2.96", "from_the_nearest_atom_with_the_most_spin_Å": 3.73, "neighbours": "3 Hf at 2.04 to 2.16 Å", "spin_on_each_atom": {"HSE06": 0.035, "DD-PBE0": 0.035, "r²SCAN": 0.034, "PBEsol": 0.033}, "spin_in_its_sphere_in_HSE06": {"s": 0.001, "p": 0.005}, "isotropic_a_MHz": {"HSE06": -7.91, "DD-PBE0": -7.96, "r²SCAN": -9.21, "PBEsol": -7.45}, "core's_part_of_a_in_HSE06_MHz": 0.73, "axial_b_MHz": {"HSE06": -1.41, "DD-PBE0": -1.42, "r²SCAN": -1.73, "PBEsol": -1.19}, "principal_values_in_HSE06_MHz": [-10.7, -6.72, -6.3], "axis_of_b_in_HSE06": "0.22 -0.01 0.98", "quadrupole_coupling_eQVzz/h_MHz": {"HSE06": 1.13, "DD-PBE0": 1.1, "r²SCAN": 0.98, "PBEsol": 0.89}, "η_in_HSE06": 0.62}], "agreement_between_methods": {"about": "Each is against HSE06. The overlap is 1 − Σ|s − s′|/Σ(|s| + |s′|) over all atoms, and is 1 where their spins are the same. The counts and the mean are over the shells above that have a principal value of 5 MHz or more in HSE06, and the mean is of the changes' sizes, in the principal value whose axis lies nearest to that of HSE06's largest. DD-PBE0 has nearly HSE06's share of exact exchange in this host, so their agreement is little test.", "DD-PBE0": {"overlap_of_the_atoms'_spins": 1.0, "shells_with_the_same_sign_of_a": "8 of 8", "same_strongest_shell": true, "mean_change_in_the_largest_principal_value_percent": 1}, "r²SCAN": {"overlap_of_the_atoms'_spins": 0.99, "shells_with_the_same_sign_of_a": "8 of 8", "same_strongest_shell": true, "mean_change_in_the_largest_principal_value_percent": 12}, "PBEsol": {"overlap_of_the_atoms'_spins": 0.96, "shells_with_the_same_sign_of_a": "8 of 8", "same_strongest_shell": true, "mean_change_in_the_largest_principal_value_percent": 10}}, "host_crystal": {"space_group": "P2_1/c", "primitive_cell_Å": ["5.1136 0.0000 -0.0068", "0.0000 5.1816 0.0000", "-0.8647 0.0000 5.2237"], "supercell_matrix": [[-1, 2, -1], [1, 2, 1], [2, -1, -1]], "nearest_image_Å": 12.4}, "run_times": ["a rough start in PBEsol or PBEsol+U, an HSE06 relaxation, and the couplings in HSE06 and then in the three other methods, in VASP (143 atoms): 7,372 s on 16 vCPUs (Intel Xeon)."]}